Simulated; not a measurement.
{"formula": "LaPO4", "space_group": "P2_1/c", "property": "orbital make-up of the electronic states", "method": {"name": "r²SCAN, with Löwdin's projections of the states", "program": "our DFT code", "known_error": "In our tests on 61 crystals, our DFT code and VASP agreed within 0.05 eV on a centre and 1 point on a share nine times in ten, but another choice of orbitals often changes a share by 10 to 60% of itself, and typically moves a centre by 0.1 eV, or by 0.3 for an early metal's d and 0.7 for a metal's p."}, "notes": ["Our DFT code projects the states on free atoms' orbitals, made orthogonal by Löwdin's method, and our own script averages over energy, so counts and shares are approximate.", "A shell's centre is the mean energy of the middle 80% of its filled states, over all its element's atoms, and its marks are the means around their 10% and 90% points. Its count includes its share of the bonds, so a formally empty shell has one too.", "What a shell has below the lowest energy that is counted, as in the 2s bands of N, O and F, is left out, so its count can be short.", "Energies are from the valence-band top, and states are counted down to −12 eV. A shell may have gaps between its marks, so its centre is a mean and needn't be a level. Weight in a distant band can pull a mark far out, and the centre too.", "The shares of the highest filled and the lowest empty state are means over any states that are degenerate with them. Those within 0.3 eV can differ, since a flatter band nearby can outweigh that state.", "The rest of the states lies in shells that aren't named, such as most elements' outer s, or in no orbital, as between the atoms. Most metals' empty p shells aren't projected on, so their neighbours' counts and shares take in part of that weight.", "The d shell of La is wide enough to take in part of the neighbours' states, so its weight in the filled states can be too high.", "The f shell of La is empty in the free atom, so its count is mixed in from other states, and its weight in the filled states depends much on the projection.", "r²SCAN puts the empty f levels of La too low, so their share of the lowest empty states can be too high.", "The remaining notes are on the crystal's structure and ground state.", "The gap in r²SCAN is typically 20 to 30% too narrow, by our tests."], "caution": "The crystal's structure or ground state is in some doubt; see the notes after the results.", "values": {"filled_shells": {"La 5d": {"electrons_per_atom": 1.0, "centre_eV": -3.15, "lower_mark_eV": -5.8, "upper_mark_eV": -0.9}, "La 4f": {"electrons_per_atom": 0.2, "centre_eV": -1.99, "lower_mark_eV": -5.1, "upper_mark_eV": -0.4}, "P 3p": {"electrons_per_atom": 1.0, "centre_eV": -4.8, "lower_mark_eV": -5.3, "upper_mark_eV": -3.3}, "O 2p": {"electrons_per_atom": 4.9, "centre_eV": -2.44, "lower_mark_eV": -5.5, "upper_mark_eV": -0.5}}, "shares_within_0.3_eV_of_the_valence_band_top_percent": {"O 2p": 96, "La 5d": 1, "La 4f": 1, "the rest": 1}, "shares_within_0.3_eV_of_the_conduction_band_bottom_percent": {"La 4f": 97, "La 5d": 2, "O 2p": 1, "the rest": 1}, "shares_of_the_highest_filled_state_percent": {"O 2p": 98, "La 4f": 1, "the rest": 1}, "shares_of_the_lowest_empty_state_percent": {"La 4f": 96, "La 5d": 2, "the rest": 1}}, "structure": {"cell": {"a": 6.511, "b": 7.098, "c": 8.299, "beta": 126.42}, "sites": [["La", "4e", 0.1818, 0.16, 0.2826], ["P", "4e", 0.3078, 0.6637, 0.1953], ["O", "4e", 0.1172, 0.6694, 0.6194], ["O", "4e", 0.1959, 0.5078, 0.2507], ["O", "4e", 0.3292, 0.6074, 0.0264], ["O", "4e", 0.4187, 0.215, 0.1291]], "relaxed_in": "r²SCAN", "starting_structure": "a measured one from the Crystallography Open Database"}, "ground_state": {"method": "r²SCAN", "program": "our DFT code", "energy_above_hull_meV_per_atom": 0, "magnetic_order": "none"}, "notes_on_the_results": {"notes": ["The remaining notes are on the crystal's structure and ground state.", "Only estimates put some other structures of this formula higher, so one may still be lower. They rest partly on a stored DFT result in our DFT code's r²SCAN, and partly on structures that a learned potential relaxed, and DFT didn't."]}, "run_times": {"this_property": ["Our DFT code, r²SCAN single point with density of states (24 atoms, 4×4×4 k-mesh, 648-point k-mesh for the density of states): 62 s on 16 vCPUs (AMD EPYC)."]}}